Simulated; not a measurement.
{"formula": "Ba2SrI6", "space_group": "P-62m", "property": "refractive index and optical absorption", "method": {"name": "r²SCAN+rVV10 by independent particles, moved to HSE06's gap, without excitons, local fields, phonons or spin–orbit coupling", "program": "dft", "known_error": "In our tests on 54 crystals with direct gaps over 1.2 eV, it missed the refractive index measured below the gap by 3% on average, while Abbe numbers were about a quarter too high, and absorption near the edge was often only half the measured."}, "notes": ["If p, d or f levels of I form a band edge, spin–orbit coupling mixes them, which can brighten a weak or forbidden transition, though not one that parity forbids, and can shrink the spread between polarisations.", "The onsets share the error of HSE06's gap. In our tests on 150 semiconductors to which it gave 1 to 4 eV, HSE06 missed the measured gap by 0.3 eV on average, and was up to about 1 eV too narrow in ionic ones.", "The remaining notes are on the crystal's structure and ground state.", "The gap of a halide in r²SCAN+rVV10 is typically 25 to 35% too narrow, by our tests.", "With spin–orbit coupling a gap in r²SCAN+rVV10 is usually too narrow, so it needn't be nearer the real one than the gap without."], "caution": "Some of these results are doubtful; see the notes after them.", "values": {"refractive_index_at_long_wavelengths": 2.07, "electronic_permittivity": 4.29, "refractive_index_at_589_nm": 2.14, "refractive_index_at_589_nm_by_polarisation": {"across c": 2.15, "along c": 2.11}, "birefringence_at_long_wavelengths": 0.034, "birefringence_at_589_nm": 0.04, "abbe_number": 22, "onset_of_direct_absorption_at_1_per_μm_eV": 4.52, "onset_above_band_gap_eV": 0.82, "onset_of_direct_absorption_at_10_per_μm_eV": 5.15, "direct_absorption_at_589_nm_per_μm": 0, "efficiency_of_an_ideal_solar_cell_0.5_μm_thick_by_direct_absorption_percent": 0.1}, "structure": {"cell": {"a": 9.13, "c": 4.961}, "sites": [["Ba", "2c", "1/3", "2/3", 0], ["Sr", "1b", 0, 0, 0.5], ["I", "3f", 0.2505, 0, 0], ["I", "3g", 0.5934, 0, 0.5]], "relaxed_in": "r²SCAN+rVV10", "starting_structure": "a calculated one from the Materials Project"}, "ground_state": {"method": "r²SCAN+rVV10", "program": "dft", "energy_above_hull_meV_per_atom": 0, "magnetic_order": "none"}, "notes_on_the_results": {"notes": ["Every transition is moved up by 0.52 eV, which makes the least direct gap 3.70 eV, as in HSE06. That is also its band gap.", "The transition across r²SCAN+rVV10's least direct gap, at Γ, is weak: its Kane energy 2|p|²/m is 0.25 eV, as a mean over polarisations (0.37 across c and 0.00 along c). That is summed over the 2 transitions within about 0.03 eV of the lowest. The first transition at that point whose mean Kane energy is 1 eV or more lies 1.16 eV higher.", "Direct absorption that is under 1 per μm, but can still matter in a thick piece, begins at the least direct gap of 3.70 eV.", "Some polarisation reaches 1 per μm at 4.44 eV, and at 4.82 eV all of them do, a spread of 0.38 eV. By axis, it is first reached at 4.44 eV across c and 4.82 eV along c.", "Up to 11 eV, the mean ε₂, smoothed by 0.1 eV, has peaks of 9.8 at 6.7 eV and 4.3 at 9.4 eV.", "Spin–orbit coupling, which is left out, narrows the least direct gap by 0.36 eV, and may move the onsets by as much."]}, "run_times": {"this_property": ["HSE06 single point with band energies (9 atoms, 16 k-points, bands at 2 k-points): 13 s on 16 vCPUs (AMD EPYC).", "r²SCAN+rVV10 single point with independent-particle optics (9 atoms, 54 k-points, 142 bands, k·p interpolation between the k-points): 1.8 min on 4 vCPUs (Intel Xeon).", "r²SCAN+rVV10 single point with independent-particle optics (9 atoms, 54 k-points, 1 k-point for the optics, 39 empty bands): 48 s on 4 vCPUs (Intel Xeon).", "Together these used 14 vCPU-minutes."]}}